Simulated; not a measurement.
{"title": "HF adding across the Si–N back bond (to *NH) of (*N)₂(*NH)SiH, with a second HF as the proton's relay, on β-Si₃N₄(0001) with 6.0 Si–H and 6.0 NH per nm²", "sort": "addition across a back bond", "process": "chemical etching, by neutral molecules or atoms in a vacuum, with no ions, light or solvent", "equation": "(*N)₂(*NH)SiH + HF(g) + HF(g) → (*N)₂SiHF···*NH₂ + HF(g)", "notation": "A star marks an atom that is bound to the rest of the solid, a dot a dangling bond, and (g) one molecule or atom in the gas.", "surface": "β-Si₃N₄(0001) with 6.0 Si–H and 6.0 NH per nm².", "molecules": ["HF, hydrogen fluoride"], "series": [{"series": "A molecule breaks one of a surface atom's bonds (the etchant: HF; the surface: β-Si₃N₄(0001) with 6.0 Si–H and 6.0 NH per nm²; the site: 1; the bond: to *NH (a back bond); the atom's end groups: H; the atom's bonds to the solid: 3)", "what_changes": "the proton's relay", "here": "HF"}, {"series": "A molecule breaks one of a surface atom's bonds (the etchant: HF; the proton's relay: HF; the surface: β-Si₃N₄(0001) with 6.0 Si–H and 6.0 NH per nm²; the site: 1; the atom's end groups: H; the atom's bonds to the solid: 3; the kind of bond: one to the solid)", "what_changes": "the bond", "here": "to *NH (a back bond)"}, {"series": "A molecule breaks one of a surface atom's bonds (the etchant: HF; the proton's relay: HF; the atom's end groups: H; the atom's bonds to the solid: 3; the kind of bond: one to the solid)", "what_changes": "the surface and its site, and where an atom has unlike bonds the one that breaks", "here": "β-Si₃N₄(0001) with 6.0 Si–H and 6.0 NH per nm²; site 1; (*N)₂(*NH)SiH; bond to *NH (a back bond)"}], "method": {"slab": "The slab was cut from the bulk crystal, with five atomic planes. Its lowest layers are held at the bulk's places, and their cut bonds are capped with H. Its top was annealed with the learned potential PET-MAD-S 1.6, and r²SCAN+rVV10 then chose among several forms. For this record DFT relaxed all but the 60 held atoms of the slab's 141 (Si₄₅N₆₀H₃₆), in a periodic cell of 13.16 by 13.16 Å at 120° (1.50 nm²) that is 25 Å high. The cell's sides and the held atoms' places were set beforehand, with our DFT code, another plane-wave PAW code.", "dft": "Plane-wave PAW DFT in VASP 6.6.1, with a cutoff of 500 eV, the Γ point alone, Gaussian smearing of 0.01 eV and a dipole correction. Each gas is one molecule in a box, at the same cutoff. The PAW datasets are VASP's F_GW_new, H_GW, N_GW_new and Si, whose projectors are applied in real space on slabs. Structures were converged on r²SCAN+rVV10's own forces, to 0.03 eV/Å unless a doubt says otherwise, by our optimiser, in which a learned potential only chooses the next point. Each energy is then a single point from a fresh start, with its total moment held at a whole number. Where a closed shell on a slab had orbitals that polarise easily, or a narrow gap, a start with opposed moments was tried too, and a triplet if that won, if the gap was narrow or, in r²SCAN+rVV10, if one atom had filled and empty levels close together. A molecule with a small gap was tried at other total moments. Other methods began from r²SCAN+rVV10's moments, and on a slab kept an open shell's total. The lowest state is given, and that search can miss a lower one. The values in HSE06-D3(BJ), rev-vdW-DF2 and RPBE are such single points on r²SCAN+rVV10's structures, and not those methods' own minima or saddles. RPBE has no dispersion term, so can put a state that dispersion binds, as it does a large adsorbed molecule, far too high. Short launches in RPBE start each run, seed its spins, and print the charges of r²SCAN+rVV10's orbitals, which they then hold still. Their energies and forces, of which VASP can warn, aren't used. HSE06's exact exchange is on VASP's coarser grid (PRECFOCK = Fast), which by an estimate puts about 1% of such cases off by 0.02 to 0.05 eV, or over 10% of a small value.", "search": "Paths were searched with the potential PET-MAD (PET-MAD-S 1.6, learned from r²SCAN without spin), with D3(BJ) added. From 1 choice of reacting atoms it relaxed 151 poses with the bonds half made, tried to climb from 1 of them to saddles, and drove the bonds from 16 other starts, and found 16 paths, repeats included. 3 of the lowest paths were then tried in DFT. The record gives one that runs downhill from the gas if there is one, and otherwise the lowest, preferring those without side reactions. Each saddle has a negative curvature in DFT, and was followed down on both sides. A lower path, or another reaction altogether, may exist. Any barrier between the gas and the path's start wasn't searched for in DFT. Beside those counts, a second search from 21 new starts, with another learned potential, offered DFT two further paths. The path that is given came from it. The lowest product was also sought by a second search, from new starts. Adsorbed forms were then sought again, by 236 relaxations on PET-MAD, this time also keeping those in which a proton passes to a base. DFT relaxed none of the new forms. DFT also relaxed an adsorbed form that an earlier search had met on this surface, for this step or another. That gave the adsorbed complex.", "clusters": "A value “on a cluster” is the slab's in HSE06-D3(BJ), plus the named method's less HSE06-D3(BJ)'s on H11F2N3Si2, which is cut from each structure around the reacting atoms, with H on its 7 cut bonds. A gas is its own cluster. Those runs are PySCF's, all-electron and scalar-relativistic (X2C), with density fitting and no counterpoise correction. The functionals are in x2c-TZVPPall with added diffuse functions, and the VV10 and rVV10 terms are evaluated on densities that were converged without them. CCSD(T) is on restricted Hartree–Fock orbitals in x2c-TZVPPall, with a frozen core, and without the empty natural orbitals that MP2 and HSE06 hardly fill. MP2 adds those orbitals and the step to x2c-QZVPPall with diffuse functions, without extrapolating. Whatever the cluster leaves out, such as most of a molecule's binding by dispersion, stays the hybrid's. As a test of the cut, the change from r²SCAN+rVV10 to HSE06-D3(BJ) in the barrier differs by 0.04 eV between cluster and slab, or 6% of that value. In six steps of deposition, ωB97M-V's values on a cluster lay a mean 0.07 eV (6%) from its values on the whole slab in our DFT code, mostly binding more, and 0.19 eV (25%) for one adsorption.", "zero_point_terms": "They are harmonic, from the vibrations of 11 atoms at and around the reacting bonds, with all the others held. DFT's are from central differences of 0.03 Å, which soften the turning of an X–H, so that a free H₂'s or HF's reads up to about 200i cm⁻¹. "}, "known_errors": ["Where 17 saddles from the same search were set against experiments, mostly for small molecules on silicon and metals, r²SCAN+rVV10's energy from the gas was off by 0.38 eV on average (70% of their mean size), and too low in 16. Against seven measured activation energies of eliminations from silanes, halodisilanes and germanes in the gas, r²SCAN+rVV10 with zero-point terms was off by 0.18 eV on average (8%), and missed our mark on the changes between like reactions (0.28 eV off, or about 100% of their mean size). On those molecules ωB97M-V (7%) and CCSD(T) (5%) met our marks. The highest step of one atom's removal didn't predict the measured activation energies of eight whole etches of Si and SiO₂, and missed our mark. Three of those, all by halogens or their atoms, had a stage for which no path to a stable product was found, and the other five were off by 0.8 eV on average (about 80%). These checks, and any counts of repeated searches, are from calculations in our DFT code, another code. The quickest 26 of 28 steps that were searched afresh in both codes had the same sort of outcome, though in one a search found only a part of the path. Their r²SCAN+rVV10 barriers and other energies differed by a mean 0.018 eV (under 2%), and by at most 0.05 eV but for two reaction energies (0.13 and 0.28 eV), whose searches probably found different products. The other 2 weren't compared.", "In a random 44 steps with a whole barrier, a harder search from another seed moved that by a mean 0.04 eV (3%), and lowered no highest saddle by over 0.05 eV, but in two it found only a barrier 0.3 or 0.5 eV (5 or 48%) higher. Of eight with a partial or stray path, it lowered one by 1.05 eV (75% of those barriers' mean). Of 11 with no barrier, it gave a saddle in one. ", "Energies are electronic ones, extrapolated to no smearing, with no zero-point, thermal or entropy terms and no spin–orbit coupling. They hold for this slab and coverage, and the slab's size wasn't varied for this case.", "A lower adsorbed form may still lie nearby. "], "doubts": ["The crystal's own narrow channels run straight through the slab, to its held back."], "reacting_bonds": {"mechanism_searched": "The reacting Si atom gains F, and its N gains H. The proton goes by way of a second HF, which takes it and gives up one of its own. The learned potential found no product in which those two stay apart, so they may keep a dative bond (···).", "site_and_mechanism": "by a relay", "bonds_to_form": ["Si85–F142", "F144–H143", "N99–H145"], "bonds_to_break": ["F142–H143", "F144–H145"], "bonds_free_to_break_or_stay": ["Si85–N99"]}, "outcome": "One saddle was found on the path. The step's largest rise is from the adsorbed complex to the products apart.", "values": [{"quantity": "barrier", "definition": "The energy of the saddle less that of the adsorbed complex. The path itself starts 0.18 eV above the latter, and no barrier between those two was calculated.", "eV": {"r²SCAN+rVV10": 0.57, "CCSD(T) on a cluster": 0.68, "HSE06-D3(BJ)": 0.66, "rev-vdW-DF2": 0.55, "RPBE": 0.8, "ωB97M-V on a cluster": 0.57}, "agreement": "The slab's 3 methods with dispersion span 0.11 eV, or 19% of r²SCAN+rVV10's value.", "zero_point_term_to_add_eV": {"r²SCAN+rVV10": 0.05}}, {"quantity": "saddle's energy from the gas", "definition": "The energy of the saddle less that of the reactants apart. It's negative where the saddle lies below the gas's level.", "eV": {"r²SCAN+rVV10": -0.48, "CCSD(T) on a cluster": -0.11, "HSE06-D3(BJ)": -0.29, "rev-vdW-DF2": -0.43, "RPBE": 0.27, "ωB97M-V on a cluster": -0.29}, "agreement": "The slab's 3 methods with dispersion agree on the sign, and span 0.19 eV, or 40% of r²SCAN+rVV10's value. RPBE, without dispersion, has the opposite sign to r²SCAN+rVV10.", "zero_point_term_to_add_eV": {"r²SCAN+rVV10": 0.19}}, {"quantity": "reverse barrier", "definition": "The energy of the saddle less that of the path's end.", "eV": {"r²SCAN+rVV10": 0.11, "CCSD(T) on a cluster": 0.2, "HSE06-D3(BJ)": 0.12, "rev-vdW-DF2": 0.06, "RPBE": 0.09, "ωB97M-V on a cluster": 0.15}, "agreement": "The slab's 3 methods with dispersion span 0.06 eV, or 55% of r²SCAN+rVV10's value.", "zero_point_term_to_add_eV": {"r²SCAN+rVV10": -0.05}}, {"quantity": "largest rise", "definition": "Each method's own largest rise from one state to a later one, between the reactants and the products, among the states that it calculated. In r²SCAN+rVV10 it's from the adsorbed complex to the products apart.", "eV": {"r²SCAN+rVV10": 1.03, "CCSD(T) on a cluster": 0.91, "HSE06-D3(BJ)": 1.03, "rev-vdW-DF2": 1.02, "RPBE": 0.95, "ωB97M-V on a cluster": 0.91}, "agreement": "The slab's 3 methods with dispersion span 0.01 eV, or 1% of r²SCAN+rVV10's value.", "zero_point_term_to_add_eV": {"r²SCAN+rVV10": 0.03}}, {"quantity": "adsorption energy", "definition": "The energy of the adsorbed complex less that of the reactants apart. It's negative where the gas binds, before it reacts. Only places near the reacting sites were searched.", "eV": {"r²SCAN+rVV10": -1.05, "CCSD(T) on a cluster": -0.8, "HSE06-D3(BJ)": -0.95, "rev-vdW-DF2": -0.98, "RPBE": -0.53, "ωB97M-V on a cluster": -0.86}, "agreement": "The slab's 3 methods with dispersion agree on the sign, and span 0.10 eV, or 10% of r²SCAN+rVV10's value. RPBE, without dispersion, has the same sign as r²SCAN+rVV10.", "zero_point_term_to_add_eV": {"r²SCAN+rVV10": 0.14}}, {"quantity": "reaction energy", "definition": "The energy of the products apart less that of the reactants apart. It's negative where the step releases energy. The surface after was relaxed from this path's end, and may not be in its lowest form.", "eV": {"r²SCAN+rVV10": -0.01, "CCSD(T) on a cluster": 0.11, "HSE06-D3(BJ)": 0.08, "rev-vdW-DF2": 0.04, "RPBE": 0.42, "ωB97M-V on a cluster": 0.05}, "agreement": "The slab's 3 methods with dispersion lie on both sides of zero, and span 0.09 eV.", "zero_point_term_to_add_eV": {"r²SCAN+rVV10": 0.17}}, {"quantity": "reaction energy before anything leaves", "definition": "The energy of the path's end less that of the reactants apart.", "eV": {"r²SCAN+rVV10": -0.59, "CCSD(T) on a cluster": -0.31, "HSE06-D3(BJ)": -0.41, "rev-vdW-DF2": -0.5, "RPBE": 0.18, "ωB97M-V on a cluster": -0.44}, "agreement": "The slab's 3 methods with dispersion agree on the sign, and span 0.18 eV, or 31% of r²SCAN+rVV10's value. RPBE, without dispersion, has the opposite sign to r²SCAN+rVV10.", "zero_point_term_to_add_eV": {"r²SCAN+rVV10": 0.24}}, {"quantity": "desorption energy of what leaves", "definition": "The energy of the products apart less that of the path's end. It includes the surface's relaxation afterwards, and no barrier to it was searched for.", "eV": {"r²SCAN+rVV10": 0.58, "CCSD(T) on a cluster": 0.43, "HSE06-D3(BJ)": 0.5, "rev-vdW-DF2": 0.53, "RPBE": 0.24, "ωB97M-V on a cluster": 0.49}, "agreement": "The slab's 3 methods with dispersion agree on the sign, and span 0.08 eV, or 14% of r²SCAN+rVV10's value. RPBE, without dispersion, has the same sign as r²SCAN+rVV10.", "zero_point_term_to_add_eV": {"r²SCAN+rVV10": -0.07}}], "rate_constants": {"about": "log₁₀ of rates in s⁻¹ over one saddle at one site, by harmonic transition-state theory. Each takes its method's energies, and r²SCAN+rVV10's quantum vibrations of the atoms that the zero-point terms cover, with those under 50 cm⁻¹ raised to that. The spread is that of the methods with dispersion. It isn't the whole error, since tunnelling, other paths, anharmonic motion and the other atoms' entropy are left out. None is given where a barrier is too low for the theory, or from a molecule that the method binds by under 3kT. They haven't been checked against measurements, and aren't rates of growth or etching.", "tables": [{"of": "From the adsorbed complex over the saddle. The molecule can desorb instead, so this doesn't rank gases by how readily they react. The products lie above this saddle, so the whole step can be far slower.", "rates": [{"celsius": 25, "log10_per_second": {"r²SCAN+rVV10": 1.6, "CCSD(T) on a cluster": -0.3, "HSE06-D3(BJ)": 0.1, "rev-vdW-DF2": 1.9, "RPBE": -2.3, "ωB97M-V on a cluster": 1.6}, "spread_in_decades": 2.2}, {"celsius": 250, "log10_per_second": {"r²SCAN+rVV10": 6.0, "CCSD(T) on a cluster": 4.8, "HSE06-D3(BJ)": 5.1, "rev-vdW-DF2": 6.1, "RPBE": 3.7, "ωB97M-V on a cluster": 6.0}, "spread_in_decades": 1.3}, {"celsius": 600, "log10_per_second": {"r²SCAN+rVV10": 8.2, "CCSD(T) on a cluster": 7.5, "HSE06-D3(BJ)": 7.7, "rev-vdW-DF2": 8.3, "RPBE": 6.9, "ωB97M-V on a cluster": 8.2}, "spread_in_decades": 0.8}]}, {"of": "Backwards from the path's end over the saddle. The molecule can desorb instead, so this doesn't rank gases by how readily they react.", "rates": [{"celsius": 25, "log10_per_second": {"r²SCAN+rVV10": 11.4, "CCSD(T) on a cluster": 9.9, "HSE06-D3(BJ)": 11.2, "rev-vdW-DF2": null, "RPBE": 11.8, "ωB97M-V on a cluster": 10.8}}, {"celsius": 250, "log10_per_second": {"r²SCAN+rVV10": 11.9, "CCSD(T) on a cluster": 11.0, "HSE06-D3(BJ)": 11.7, "rev-vdW-DF2": null, "RPBE": 12.1, "ωB97M-V on a cluster": 11.5}}, {"celsius": 600, "log10_per_second": {"r²SCAN+rVV10": 12.1, "CCSD(T) on a cluster": 11.5, "HSE06-D3(BJ)": 12.0, "rev-vdW-DF2": null, "RPBE": null, "ωB97M-V on a cluster": 11.9}}]}]}, "notes": ["A separate search over sites and conformers found no product of this equation alone that lies more than 0.05 eV below this path's."], "states": {"about": "All of these are r²SCAN+rVV10's, unless a key names another method. An atom's number is its place in the cell, and a bonded neighbour is any atom within about 1.3 times the sum of the covalent radii, which at a saddle can be a mere contact. Energies count from the surface before the step, with any arriving gas far away. An imaginary wavenumber is from DFT's curvature along a direction that the optimiser's model gave, so its size is roughly a lower limit. Stiff vibrations are the harmonic ones above 1300 cm⁻¹, of the atoms around the reacting bonds alone. A slab's gap and edges are those of the whole thin slab at its k-points, surface states and underside included, so they aren't the material's own. Where a molecule has no bound empty level, its LUMO is a state of its box. The dipole is the whole cell's, and is positive where its positive end is on top. Bader's charges are from VASP's smooth valence density, in basins that critic2 found, and in tests lay up to 0.23 e from those of our DFT code (about 6% of Si's, and 10% of H's). ", "in_order": [{"state": "the surface before the step", "is": "a minimum", "lengths_Å": {"Si85–N99": 1.71}, "stiff_vibrations_per_cm": [2218, 3538], "bonded_neighbours_Å": {"Si85": "H133 1.48, N99 1.71, N94 1.73, N79 1.73", "N99": "H132 1.01, Si85 1.71, Si72 1.72"}, "bader_charges_e": {"Si85": 2.99, "N99": -1.99}, "gap_eV": {"r²SCAN+rVV10": 4.52, "HSE06-D3(BJ)": 4.92}, "band_edges_from_the_vacuum_eV": {"r²SCAN+rVV10": {"highest_filled": -5.15, "lowest_empty": -0.63}, "HSE06-D3(BJ)": {"highest_filled": -5.74, "lowest_empty": -0.82}}, "dipole_e_Å": -0.03, "angles_deg": {"Si85–N99–Si72": 128}}, {"state": "the first arriving gas", "is": "a molecule of HF", "lengths_Å": {"F142–H143": 0.92}, "stiff_vibrations_per_cm": [4055], "bonded_neighbours_Å": {"F142": "H143 0.92", "H143": "F142 0.92"}, "bader_charges_e": {"F142": -0.77, "H143": 0.77}, "homo_lumo_gap_eV": {"r²SCAN+rVV10": 9.72, "HSE06-D3(BJ)": 10.73}}, {"state": "the second arriving gas", "is": "a molecule of HF", "lengths_Å": {"F144–H145": 0.92}, "stiff_vibrations_per_cm": [4055], "bonded_neighbours_Å": {"F144": "H145 0.92", "H145": "F144 0.92"}, "bader_charges_e": {"F144": -0.77, "H145": 0.77}, "homo_lumo_gap_eV": {"r²SCAN+rVV10": 9.72, "HSE06-D3(BJ)": 10.73}}, {"state": "the adsorbed complex", "is": "a minimum off the path, the lowest that was found with the gas whole, which may lie at another site", "energy_eV": -1.05, "lengths_Å": {"F144–H143": 1.59, "F142–H143": 0.95, "F144–H145": 1.0, "H145–N94": 1.57, "H145–Si88": 2.49}, "stiff_vibrations_per_cm": [2241, 2485, 3450, 3534], "bonded_neighbours_Å": {"Si88": "H136 1.47, N100 1.71, N82 1.72, N94 1.77", "N94": "Si85 1.76, Si88 1.77, Si91 1.77", "F142": "H143 0.95", "H143": "F142 0.95", "F144": "H145 1.00", "H145": "F144 1.00"}, "bader_charges_e": {"Si88": 2.98, "N94": -2.28, "F142": -0.82, "H143": 0.79, "F144": -0.8, "H145": 0.71, "sum over the atoms from the gas": -0.12}, "gap_eV": {"r²SCAN+rVV10": 4.59, "HSE06-D3(BJ)": 4.98}, "dipole_e_Å": -0.52}, {"state": "the path's start", "is": "a minimum", "energy_eV": -0.86, "lengths_Å": {"Si85–F142": 3.81, "F144–H143": 1.65, "N99–H145": 1.75, "F142–H143": 0.94, "F144–H145": 0.98, "Si85–N99": 1.75}}, {"state": "the saddle", "is": "a saddle", "energy_eV": -0.48, "lengths_Å": {"Si85–F142": 2.29, "F144–H143": 1.05, "N99–H145": 1.04, "F142–H143": 1.26, "F144–H145": 1.91, "Si85–N99": 1.85}, "angles_deg": {"H143–F142–Si85": 92, "N99–Si85–F142": 72, "F142–H143–F144": 165, "H145–F144–H143": 79, "F144–H145–N99": 138, "Si85–N99–H145": 99}, "stiff_vibrations_per_cm": [1310, 1572, 1924, 2325, 3147, 3346], "bonded_neighbours_Å": {"Si85": "H133 1.46, N94 1.70, N79 1.76, N99 1.85, F142 2.29", "N99": "H132 1.03, H145 1.04, Si72 1.82, Si85 1.85", "F142": "H143 1.26, Si85 2.29", "H143": "F144 1.05, F142 1.26", "F144": "H143 1.05", "H145": "N99 1.04"}, "bader_charges_e": {"Si85": 2.97, "N99": -1.78, "F142": -0.81, "H143": 0.74, "F144": -0.82, "H145": 0.52}, "gap_eV": {"r²SCAN+rVV10": 4.58, "HSE06-D3(BJ)": 4.98}, "dipole_e_Å": -0.7}, {"state": "the path's end", "is": "a minimum", "energy_eV": -0.59, "lengths_Å": {"Si85–F142": 1.82, "F144–H143": 0.96, "N99–H145": 1.03, "F142–H143": 1.5, "F144–H145": 2.28, "Si85–N99": 1.91}, "stiff_vibrations_per_cm": [1557, 2198, 3189, 3313, 3417], "bonded_neighbours_Å": {"Si85": "H133 1.48, N94 1.72, N79 1.83, N99 1.91, F142 1.82", "N99": "H132 1.02, H145 1.03, Si72 1.82, Si85 1.91", "F142": "Si85 1.82", "H143": "F144 0.96", "F144": "H143 0.96", "H145": "N99 1.03"}, "bader_charges_e": {"Si85": 3.03, "N99": -1.73, "F142": -0.86, "H143": 0.78, "F144": -0.83, "H145": 0.48}, "gap_eV": {"r²SCAN+rVV10": 4.57, "HSE06-D3(BJ)": 4.98}, "dipole_e_Å": -0.42}, {"state": "the surface after the step", "is": "a minimum", "lengths_Å": {"Si85–F142": 1.68, "N99–H145": 1.02, "Si85–N99": 1.99}, "stiff_vibrations_per_cm": [1566, 2138, 3384, 3428], "bonded_neighbours_Å": {"Si85": "H133 1.49, F142 1.68, N94 1.74, N79 1.82, N99 1.99", "N99": "H132 1.02, H145 1.02, Si72 1.78, Si85 1.99", "F142": "Si85 1.68", "H145": "N99 1.02"}, "bader_charges_e": {"Si85": 3.05, "N99": -1.7, "F142": -0.87, "H145": 0.47}, "gap_eV": {"r²SCAN+rVV10": 4.56, "HSE06-D3(BJ)": 4.98}, "band_edges_from_the_vacuum_eV": {"r²SCAN+rVV10": {"highest_filled": -5.47, "lowest_empty": -0.91}, "HSE06-D3(BJ)": {"highest_filled": -6.05, "lowest_empty": -1.07}}, "dipole_e_Å": -0.3}, {"state": "the leaving gas", "is": "a molecule of HF", "lengths_Å": {"F144–H143": 0.92}, "stiff_vibrations_per_cm": [4052], "bonded_neighbours_Å": {"H143": "F144 0.92", "F144": "H143 0.92"}, "bader_charges_e": {"H143": 0.76, "F144": -0.76}, "homo_lumo_gap_eV": {"r²SCAN+rVV10": 9.71, "HSE06-D3(BJ)": 10.72}}]}, "structures": {"about": "Positions in Å of the reacting groups and the atoms that hold them, with the vacuum along +z. The minima and saddles are r²SCAN+rVV10's. The slab is periodic in its plane, so two bonded atoms may be printed a cell apart.", "the path's start": "Si72 -1.15 2.39 11.58; N79 1.99 1.39 11.52; Si85 1.62 2.21 12.99; N94 2.19 3.82 13.13; N99 -0.13 2.26 13.01; H132 -0.50 2.85 13.76; H133 2.11 1.42 14.13; F142 -0.67 2.69 15.99; H143 -0.47 1.79 15.82; F144 -0.11 0.43 14.96; H145 -0.18 0.91 14.11", "the saddle": "Si72 -1.20 2.40 11.52; N79 1.98 1.40 11.55; Si85 1.69 2.19 13.10; N94 2.20 3.82 13.11; N99 -0.15 2.21 13.00; H132 -0.44 2.85 13.76; H133 2.36 1.28 14.03; F142 0.87 2.54 15.21; H143 0.46 1.35 15.29; F144 0.09 0.38 15.07; H145 -0.35 1.29 13.45", "the path's end": "Si72 -1.20 2.40 11.50; N79 1.95 1.40 11.59; Si85 1.72 2.16 13.23; N94 2.22 3.80 13.12; N99 -0.17 2.20 12.98; H132 -0.53 2.81 13.72; H133 2.65 1.21 13.88; F142 1.13 2.33 14.95; H143 0.55 1.00 15.33; F144 0.11 0.14 15.28; H145 -0.40 1.26 13.36"}, "run_times": ["search for the lowest product with the learned potential PET-MAD and D3(BJ), 3 runs (143 to 145 atoms): 434 to 555 s each on 16 vCPUs (AMD EPYC).", "search for the step's paths with the learned potential PET-MAD and D3(BJ) (145 atoms): 2,974 s on 16 vCPUs (AMD EPYC).", "starts for a second search with the learned potential PET-MAD and D3(BJ) (145 atoms): 258 s on 8 vCPUs (Intel Xeon).", "searches for saddles and their ends with a learned potential, and not DFT (145 atoms): 106 s on one shared H100.", "single points on a second search's paths with the learned potential PET-MAD and D3(BJ) (145 atoms): 224 s on 4 vCPUs (AMD EPYC).", "first guesses at the step's saddles with the learned potential PET-MAD and D3(BJ) (143 atoms): 370 s on 16 vCPUs (Intel Xeon).", "relaxations with a learned potential, and not DFT (143 atoms): 48 s on one shared H100.", "checks of the proposed structures with the learned potential PET-MAD and D3(BJ) (143 atoms): 28 s on 8 vCPUs (Intel Xeon).", "search for adsorbed complexes with the learned potential PET-MAD and D3(BJ), 2 runs (145 atoms): 495 to 708 s each on 16 vCPUs (AMD EPYC, Intel Xeon).", "single points of a molecule or a capped cluster in HSE06-D3(BJ), ωB97M-V, r²SCAN+rVV10, in a triple-zeta basis, in PySCF, 7 runs (2 to 18 atoms): 7 to 128 s each on 8 vCPUs (AMD EPYC, Intel Xeon).", "CCSD(T) of a molecule or a capped cluster in a triple-zeta basis, with MP2 in a quadruple-zeta one, in PySCF, 4 runs (2 to 16 atoms): 6 to 271 s each on 8 vCPUs (AMD EPYC).", "CCSD(T) of a molecule or a capped cluster in a triple-zeta basis, with MP2 in a quadruple-zeta one, in PySCF, 3 runs (18 atoms): 251 to 324 s each on 16 vCPUs (AMD EPYC, Intel Xeon)."]}